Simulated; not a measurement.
{"material": "Fm-3m Al(111) on Pm-3m SrHg(111)", "family": "joints between two conductors", "design": {"substrate": "SrHg", "film": "Al", "fit": 1}, "method": "One abrupt interface between two stoichiometric slabs in vacuum, at 0 K, with the film strained to the substrate. Indices are on the axes of each space group's standard setting. Each crystal was relaxed beforehand in r²SCAN+rVV10 in VASP. The learned potential PET-MAD ranked its faces and endings, and with D3 chose the arrangement, and but for magnetic metals and some other magnets set the film's thinning and inner displacements and each slab's far face, which DFT holds as they are. r²SCAN+rVV10 in our DFT code (PAW, 480 eV, dipole correction) relaxed up to 6 Å on each side of the interface, and the same atoms of each slab alone, for up to three pairs of endings. The values are those of the pair with the highest work of separation less the cost of its two cuts, which is the potential's less what the bare slabs gain in DFT.", "check_against_measurements": {"summary": "The works were compared with published values for 30 pairs. The 6 pairs of solid elements, whose values rest on estimated surface energies, were 0.27 J/m² off (root mean square), but the 24 of a metal on a carbide, nitride or boride, mostly measured as liquid drops and then raised by 28% (the median by which the solid metals' calculated surface energies exceed their liquids' measured surface tensions), were 1.3 J/m² too high on average, and their differences hardly beat predicting none (1.15 against 1.26 J/m²). The work functions of 41 faces, nearly all of elements, were 0.31 eV off, and 0.11 eV too low on average. Works between other compounds, and the distance, are unchecked. About a fifth of the library was added after this comparison: most of its magnets, ordered alloys and semimetals, every crystal of over 24 atoms, and those with Pr, Nd or a noble gas.", "properties": {"work of separation": {"bar": "missed, with an error in a change of 1.18 J/m², against a bar of 0.45 and 1.44 for predicting no change", "least_change_taken_as_resolved": "1.45 J/m²"}, "contact potential": {"bar": "missed, with an error in a change of 0.41 eV, against a bar of 0.30 and 0.82 for predicting no change", "least_change_taken_as_resolved": "0.45 eV"}}}, "warnings": ["Nothing tests how far the two crystals would react in time, or whether this interface could be grown. Other faces, endings or oxygen contents can give very different values."], "substrate": {"formula": "SrHg", "space_group": "Pm-3m", "lattice_lengths_A": [3.949, 3.949, 3.949], "face": "(111)", "cells_in_the_ending": 1, "outer_planes_before_relaxing": "Hg, Sr at 1.1 Å, Hg at 2.3 Å", "on_the_relaxed_bare_face": "each element's outermost atom lies at a depth of 0.0 Å for Hg and 0.6 Å for Sr", "bare_work_function_eV": 3.05}, "film": {"formula": "Al", "space_group": "Fm-3m", "lattice_lengths_A": [3.978, 3.978, 3.978], "face": "(111)", "cells_in_the_ending": 1, "outer_planes_before_relaxing": "Al, Al at 2.3 Å", "note": "The lattice lengths are the unstrained crystal's, and the bare levels the strained film's.", "bare_work_function_eV": 4.07}, "fit": "4 cells of Al(111) on 1 of SrHg(111), with [01-1] along [10-1], in 27.0 Å² and 36 atoms; the film is strained by −0.7% and −0.7% in the plane and +0.8% along its normal", "values": {"work_of_separation_J_per_m2": 1.44, "shortest_distance_across_A": 2.8, "contact_potential_eV": 1.02}, "standard_errors": {}, "definitions": {"work_of_separation_J_per_m2": "The energy to part the interface into two relaxed slabs, with the film still strained.", "shortest_distance_across_A": "The shortest distance between an atom of the substrate and one of the film.", "contact_potential_eV": "The film's work function less the substrate's, on the bare faces that join."}, "search": ["the learned potential PET-MAD, with D3's dispersion, relaxed 32 placings of 2 pairs of endings, and has a work of separation of 1.58 J/m² for this one", "SrHg ends, before relaxing and in one cell of its face, in Hg, Sr at 1.1 Å, Hg at 2.3 Å"], "other_endings": ["in the same DFT with SrHg ending in Sr, Hg at 1.1 Å, Sr at 2.3 Å, which ranks 0.31 J/m² behind: contact potential +1.53 eV and work of separation 1.16 J/m², with a bare work function of 2.53 eV for SrHg and Al–Sr nearest across (its joined cell's furthest atom, of Sr, moved 0.49 Å)"], "bonding": "shortest distance across 2.80 Å (Al–Hg, the film's atom first); contacts within 1.17 times their covalent radii and 0.7 Å of both atoms' shortest: Al–Hg 11.1 per nm² at 2.80–2.81 Å, Al–Sr 11.1 per nm² at 3.36–3.39 Å", "structure": {"cell_A": [[5.584, 0.0, 0.0], [-2.792, 4.836, 0.0], [0.0, 0.0, 40.32]], "symbols": "Sr Hg Sr Hg Sr Hg Sr Hg Sr Hg Sr Hg Al Al Al Al Al Al Al Al Al Al Al Al Al Al Al Al Al Al Al Al Al Al Al Al", "substrate_atoms": 12, "positions_from_the_learned_potential_A": [[-2.79, 4.84, 7.18], [0.0, 3.22, 8.35], [2.8, 1.61, 9.52], [0.0, 0.0, 10.58], [0.0, 3.22, 11.77], [2.79, 1.61, 12.9], [-0.0, 0.0, 14.04], [-0.01, 3.22, 15.16], [2.79, 1.61, 16.2], [2.78, 4.82, 17.7], [-0.01, 3.2, 18.69], [2.79, 1.59, 19.37], [1.4, 4.0, 33.14], [4.18, 0.78, 30.81], [-0.01, 4.81, 28.51], [1.39, 4.01, 26.19], [4.2, 0.77, 23.87], [-0.01, 4.79, 21.66], [-0.0, 1.58, 33.14], [-0.0, 3.2, 30.81], [4.18, 2.4, 28.51], [-0.01, 1.59, 26.19], [-0.01, 3.2, 23.94], [4.2, 2.4, 21.66], [-1.4, 4.0, 33.14], [1.39, 0.78, 30.81], [2.78, 4.81, 28.51], [-1.4, 4.01, 26.19], [1.37, 0.77, 23.87], [2.78, 4.81, 20.83], [2.79, 1.58, 33.14], [2.79, 3.2, 30.81], [1.39, 2.4, 28.51], [2.78, 1.59, 26.19], [2.79, 3.22, 23.87], [1.37, 2.4, 21.66]], "relaxed_positions_A": [[-2.79, 4.84, 7.18], [0.0, 3.22, 8.35], [2.8, 1.61, 9.52], [0.0, 0.0, 10.58], [0.0, 3.22, 11.77], [2.79, 1.61, 12.9], [0.0, 0.0, 14.04], [0.03, 3.2, 15.13], [2.79, 1.6, 16.19], [2.79, 4.82, 17.67], [-0.01, 3.21, 18.67], [2.78, 1.6, 19.36], [1.39, 4.0, 33.16], [4.18, 0.79, 30.84], [-0.02, 4.82, 28.53], [1.38, 4.01, 26.21], [4.2, 0.77, 23.88], [0.0, 4.78, 21.64], [-0.01, 1.59, 33.16], [-0.01, 3.2, 30.84], [4.17, 2.4, 28.53], [-0.02, 1.59, 26.21], [0.0, 3.19, 23.94], [4.21, 2.4, 21.64], [-1.41, 4.0, 33.16], [1.38, 0.79, 30.84], [2.78, 4.82, 28.53], [-1.41, 4.01, 26.21], [1.38, 0.77, 23.87], [2.81, 4.8, 20.92], [2.78, 1.59, 33.16], [2.78, 3.2, 30.84], [1.38, 2.4, 28.53], [2.78, 1.59, 26.21], [2.79, 3.21, 23.87], [1.38, 2.4, 21.65]], "largest_force_eV_per_A": 0.045}, "run_times": ["structure search with the learned potential PET-MAD and D3 (36 atoms): 60 s on 16 vCPUs (Intel Xeon).", "r²SCAN+rVV10 relaxation of a slab in our DFT code, 3 runs (24 to 36 atoms): 33 to 110 s each on 16 vCPUs (Intel Xeon).", "r²SCAN+rVV10 single point of a slab in our DFT code, 4 runs (12 to 36 atoms): 13 to 139 s each on 16 vCPUs (AMD EPYC, Intel Xeon).", "r²SCAN+rVV10 relaxation of a slab in our DFT code, 2 runs (12 atoms): 19 to 66 s each on 16 vCPUs (AMD EPYC, Intel Xeon).", "r²SCAN+rVV10 single point of a slab in our DFT code (12 atoms): 33 s on 16 vCPUs (AMD EPYC)."]}